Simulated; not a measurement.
{"guest": "N", "face": "Mo(110)", "about": "N in place of Mo, from the face inwards. That bears on whether it gathers at the face of a growing film of Mo, or is buried in it. The face was cut from the crystal with a = 3.15 Å.", "method": "Plane-wave PAW DFT in VASP 6.6.1, with its usual datasets at 450 eV. rev-vdW-DF2 made the structures, from the proposals of the learned potential PET-MAD. RPBE, BEEF-vdW and r²SCAN+rVV10 are single points on those, with all lengths scaled to each one's own lattice. The face is an ideal one, in a small cell with no other defect, and energies are electronic unless they say otherwise. The slab is Mo48, 11.1 Å thick with its lowest 16 atoms held, in a cell of 0.56 nm² by 24.6 Å. Its k-mesh is 3×3 for structures and 5×5 for energies, which are extrapolated from a Gaussian smearing of 0.2 eV, and have a dipole correction. The slab's runs have no spin, and each state was tested for a magnet from one start in rev-vdW-DF2. Against rev-vdW-DF2's, lengths are +0.9% in RPBE, +0.6% in BEEF-vdW, +0.0% in r²SCAN+rVV10. The guest is counted from NH3 less 3/2 H2, in the gas, and the atom that it replaces from solid Mo.", "search": "One Mo atom was replaced in each of 3 of its planes. At each site, PET-MAD relaxed 32 starts up to 1.5 Å off the site, and DFT the lowest one or two that stayed within 2.4 Å of it and left the other atoms on theirs. Any structure in which whole planes of the film had slid was set aside, even if lower, since these values are for the unfaulted film. The guest may be lower between the atoms, on top of the face, or where a neighbour has filled the site, none of which is sought here, and nor is any barrier.", "known_errors": ["Our check against measurements, mostly quoted ones, had only lone atoms in pure metals, with no halogen and only two on a lattice site. It added the interstitials' zero-point energies. For the deepest H's energy against the enthalpy of solution in the bulk, in 14 cases (H), rev-vdW-DF2 was off by a mean 0.11 eV (24% of their mean size), and by 21% in the changes between them, which met our mark. The first figure is 42% in RPBE, 52% in BEEF-vdW and 23% in r²SCAN+rVV10. For the face's state against the deepest, beside the enthalpy of segregation, in 15 cases (C, S, Si and H), rev-vdW-DF2 was off by a mean 0.29 eV (23% of their mean size), and by 56% in the changes between them, which missed our mark. The first figure is 25% in RPBE, 25% in BEEF-vdW and 30% in r²SCAN+rVV10. Those on a lattice site were off by 0.70 eV (50%) and 0.75 eV (79%), against measurements that we had marked beforehand as weak.", "In random samples, the differences between a case's states and tops moved by a mean 0.01 eV (1% of their mean size) and at most 0.10 eV, in 174 cases, with two more k-points each way in rev-vdW-DF2. Lone atoms' formation energies then moved by a mean 0.01 eV (1% of their mean size) and at most 0.14 eV, in 171 cases. The Bader charges' grid wasn't tested.", "Our DFT code, a second code with its own datasets, differed on the energies between states and tops by a mean 0.02 eV (1% of their mean size) and at most 0.14 eV, in 122 cases, and in r²SCAN+rVV10 by a mean 0.02 eV (1% of their mean size) and at most 0.15 eV, in 122 cases. It didn't repeat the formation energies.", "On lattice sites, a larger slab moved those differences in rev-vdW-DF2 by a mean 0.11 eV (13% of their mean size) and at most 0.53 eV, in 18 cases, and the formation energies by a mean 0.09 eV (5% of their mean size) and at most 0.59 eV, in 20 cases.", "Between the atoms, a larger slab moved those differences in rev-vdW-DF2 by a mean 0.08 eV (4% of their mean size) and at most 0.37 eV, in 9 cases, and the formation energies by a mean 0.05 eV (4% of their mean size) and at most 0.20 eV, in 9 cases.", "With three times the starts, on the same potential, 1 of 119 states and 1 of 15 tops were new or over 0.05 eV lower."], "sites": [{"site_under_the_outermost_atoms_Å": 0.0, "the_guest_lies": "beside or over the vacancy, rather than in it", "formation_energy_eV": {"rev-vdW-DF2": 0.39, "RPBE": 0.79, "BEEF-vdW": 0.55, "r²SCAN+rVV10": 0.58, "range": "0.40 eV, 69% of their mean size", "signs": "agree"}, "energy_over_that_at_4.4_Å_eV": {"rev-vdW-DF2": -1.8, "RPBE": -1.89, "BEEF-vdW": -2.0, "r²SCAN+rVV10": -2.02, "range": "0.22 eV, 11% of their mean size", "signs": "agree"}, "in_rev-vdW-DF2": {"move_off_the_site_Å": 1.42, "height_over_the_clean_face's_outermost_atoms_Å": 0.16, "nearest_neighbours_Å": {"Mo": [2.04, 2.06, 2.06, 2.26]}, "bader_charge_e": -1.25, "largest_move_of_a_film_atom_Å": 0.3, "it_and_its_neighbours_Å": "N 0.00 0.00 0.16; Mo -1.66 1.18 0.03; Mo 1.09 1.74 -0.07; Mo -1.28 -1.60 -0.07; Mo -0.11 0.08 -2.09"}}, {"site_under_the_outermost_atoms_Å": 2.1, "the_guest_lies": "beside or over the vacancy, rather than in it", "formation_energy_eV": {"rev-vdW-DF2": 2.01, "RPBE": 2.5, "BEEF-vdW": 2.38, "r²SCAN+rVV10": 2.35, "range": "0.49 eV, 21% of their mean size", "signs": "agree"}, "energy_over_that_at_4.4_Å_eV": {"rev-vdW-DF2": -0.18, "RPBE": -0.17, "BEEF-vdW": -0.17, "r²SCAN+rVV10": -0.25, "range": "0.08 eV, 42% of their mean size", "signs": "agree"}, "in_rev-vdW-DF2": {"move_off_the_site_Å": 1.46, "height_over_the_clean_face's_outermost_atoms_Å": -1.13, "nearest_neighbours_Å": {"Mo": [2.04, 2.06, 2.06, 2.12, 2.12]}, "bader_charge_e": -1.3, "largest_move_of_a_film_atom_Å": 0.42, "it_and_its_neighbours_Å": "N 0.00 0.00 -1.13; Mo -0.84 -1.19 0.29; Mo 1.83 -0.04 -0.19; Mo -0.64 1.71 -0.19; Mo -1.87 -0.03 -2.13; Mo 0.59 -1.77 -2.13"}}, {"site_under_the_outermost_atoms_Å": 4.4, "the_guest_lies": "beside or over the vacancy, rather than in it", "formation_energy_eV": {"rev-vdW-DF2": 2.19, "RPBE": 2.67, "BEEF-vdW": 2.55, "r²SCAN+rVV10": 2.6, "range": "0.48 eV, 19% of their mean size", "signs": "agree"}, "in_rev-vdW-DF2": {"move_off_the_site_Å": 1.29, "height_over_the_clean_face's_outermost_atoms_Å": -5.31, "nearest_neighbours_Å": {"Mo": [2.05, 2.12, 2.12, 2.12, 2.12]}, "bader_charge_e": -1.3, "largest_move_of_a_film_atom_Å": 0.19, "it_and_its_neighbours_Å": "N 0.00 0.00 -5.31; Mo 0.84 1.19 -6.75; Mo 1.90 0.11 -4.38; Mo -0.53 1.83 -4.38; Mo 0.69 -1.61 -6.49; Mo -1.75 0.12 -6.49"}}], "doubts": ["Some of these results are doubtful; see the notes after them."], "notes_on_the_results": {"doubts": ["The state at 0.0 Å isn't the lowest that was found. A structure with the guest over 2.4 Å from the site lies 0.30 eV lower, in rev-vdW-DF2 on the structures' mesh, and such structures weren't sought for themselves."]}, "run_times": ["rev-vdW-DF2 single points on a crystal at several volumes in VASP (1 atoms): 353 s on 16 vCPUs (AMD EPYC).", "RPBE single points on a crystal at several volumes in VASP (1 atoms): 25 s on 16 vCPUs (AMD EPYC).", "BEEF-vdW single points on a crystal at several volumes in VASP (1 atoms): 420 s on 16 vCPUs (AMD EPYC).", "r²SCAN+rVV10 single points on a crystal at several volumes in VASP (1 atoms): 94 s on 16 vCPUs (AMD EPYC).", "a search with the learned potential PET-MAD, 4 runs (48 atoms): 31 to 54 s each on 16 vCPUs (AMD EPYC, Intel Xeon).", "rev-vdW-DF2 relaxation of a slab in VASP, with the learned potential PET-MAD choosing the steps, 8 runs (48 atoms): 662 to 981 s each on 16 vCPUs (AMD EPYC, Intel Xeon).", "rev-vdW-DF2 single point on a slab in VASP, with Bader's charges by critic2, 6 runs (48 atoms): 840 to 1,861 s each on 16 vCPUs (AMD EPYC, Intel Xeon).", "RPBE, BEEF-vdW and r²SCAN+rVV10 single points on a slab in VASP, 4 runs (48 atoms): 2,594 to 4,713 s each on 16 vCPUs (AMD EPYC, Intel Xeon).", "rev-vdW-DF2 test for spin in VASP, 4 runs (48 atoms): 1,546 to 2,441 s each on 16 vCPUs (AMD EPYC, Intel Xeon).", "rev-vdW-DF2 relaxation of a molecule, and its single points in four functionals, in VASP, 2 runs (2 to 4 atoms): 132 to 197 s each on 16 vCPUs (AMD EPYC, Intel Xeon)."]}